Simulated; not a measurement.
{"formula": "NiPd3", "space_group": "Pnnm", "property": "magnetic ground state among collinear orders", "method": {"name": "r²SCAN", "program": "dft", "known_error": "On metals of V to Ni other than oxides and halides in our tests, it told rightly whether a magnet has a net moment or is an antiferromagnet in 82 of 96, made strong magnets' net moments 14% too large on average, and gave moments to 13 of 22 that have no magnetic order. Its competing phases and elements may have used any of our builds. Put on one zero, their energies agreed within 0.13 meV per atom in nine of ten, but about one magnetic run in fifty ended in another state."}, "notes": ["The moments are spins alone, and a site's is that within a sphere whose radius is about 0.4 of its atom's shortest bond.", "A label such as Pd1 counts that element's sites, in the structure's order.", "Moments that are too large can reverse the polarisation's sign, as they do in iron.", "In our tests r²SCAN made most magnetic metals' net moments too large, a few by over half. A weak moment can be several times too large, and even a large one may not be real."], "caution": "Some of these results are doubtful; see the notes after them.", "values": {"magnetic_order": "ferromagnetic", "kind_of_order_is_decided_in_this_method": true, "net_moment_μB_per_formula_unit": 2.02, "magnetisation_T": 0.42, "site_moments_μB": {"Ni": 1.2, "Pd1": 0.31, "Pd2": 0.31}, "spin_polarisation_at_fermi_level_percent": -67}, "structure": {"cell": {"a": 4.66, "b": 8.851, "c": 2.745}, "sites": [["Ni", "2a", 0, 0, 0], ["Pd", "2c", 0, 0.5, 0], ["Pd", "4g", 0.3609, 0.2604, 0]], "relaxed_in": "r²SCAN", "starting_structure": "a calculated one from the Alexandria database"}, "ground_state": {"method": "r²SCAN", "program": "dft", "energy_above_hull_meV_per_atom": 33}, "notes_on_the_results": {"notes": ["By their coarse meshes of k-points, the list's energies can be several meV off.", "The runs in the list of orders had another structure, spin state or filling of the orbitals than the ground state, so their energies don't measure the coupling of its spins.", "The polarisation is averaged over about 0.1 eV, and is negative since it favours the minority spin.", "The crystal's relaxation began in space group Imm2 with 4 atoms in the primitive cell, and didn't keep that symmetry.", "The crystal lies 33 meV per atom above another structure of this formula, one built by analogy with a form of NiPdPt₂, in space group P4/mmm.", "This is the lowest state found from 17 collinear starts. The list's distances and energies, per Ni, are from rougher runs with fewer k-points, on one structure from earlier in the search, far from the final one. With the two compared states relaxed and with the full k-points, the best other state (spins opposed in none of the pairs at 2.75 Å, all at 4.66 Å and half at 5.19 Å) lies 7.8 meV per Ni higher. That state (spins opposed in none of the pairs at 2.75 Å, all at 4.66 Å and half at 5.19 Å) ends in a cell of another shape, which differs from this one by a strain of up to 16%, so the difference isn't a coupling of the spins alone. The list leaves out further states, from +30 up.", "Parallel spins gain 111 meV per Ni by a distortion that changes the crystal's symmetry, to which an opposed order led, and the comparison allows for that."]}}